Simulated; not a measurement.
{"formula": "FeRu4Zn2Ge", "space_group": "P4/mmm", "property": "plasma frequency and Fermi velocity", "method": {"name": "r²SCAN", "program": "The DFT code and BoltzTraP2 26.3.1", "known_error": "In our tests on 28 metals, its plasma frequencies missed the measured ones by 13% in the median and were mostly too high, most of all in the magnets Fe and FeSn, at 1.7 and 2.6 times the measured."}, "notes": ["BoltzTraP2 interpolated the bands from 8547 irreducible k-points. The sums over the Fermi surface are at 300 K, without spin–orbit coupling, averaged over magnetic domains. The plasma frequency is Drude's, unscreened. All electrons are taken to have one mean free path λ, which isn't calculated. Correlations that make electrons heavier are left out.", "These are the figures of the magnetic order that is given, and can change much with that order.", "The remaining notes are on the crystal's structure and ground state.", "r²SCAN puts the magnetic metals Cr, Fe and Co too low in energy beside many of their compounds, so one that has been made can seem unstable, most of all where that element is among its competing phases.", "r²SCAN can give a metal moments that are too large, or that the real one lacks, and can choose the wrong order."], "structure": {"cell": {"a": 4.203, "c": 5.962}, "sites": [["Fe", "1a", 0, 0, 0], ["Ru", "4i", 0, 0.5, 0.2514], ["Zn", "1b", 0, 0, 0.5], ["Zn", "1c", 0.5, 0.5, 0], ["Ge", "1d", 0.5, 0.5, 0.5]], "relaxed_in": "r²SCAN", "starting_structure": "a calculated one from the Open Quantum Materials Database"}, "values": {"plasma_frequency_eV": 3.71, "rms_fermi_velocity_1e5_m_per_s": 2.72, "resistivity_times_mean_free_path_1e-16_ohm_m2": 11.2, "lowest_plasma_frequency_eV": 3.35, "highest_plasma_frequency_eV": 3.88, "resistivity_times_mean_free_path_along_best_axis_1e-16_ohm_m2": 10.5, "resistivity_times_mean_free_path_along_worst_axis_1e-16_ohm_m2": 12.9}, "ground_state": {"method": "r²SCAN", "program": "dft", "energy_above_hull_meV_per_atom": 101, "magnetic_order": "antiferromagnetic"}, "notes_on_the_results": {"notes": ["The plasma frequency is 3.88 eV in the ab plane and 3.35 along c, with a root mean square of 3.71. On their own k-mesh, these sums have 0.94 states per eV and atom at the Fermi level.", "The resistivity times λ is 10.5 × 10⁻¹⁶ Ω m² in the ab plane and 12.9 along c, with a harmonic mean of 11.2."]}, "run_times": {"this_property": ["r²SCAN single point with band energies, 37 runs (16 atoms, 432 k-points, spin-polarised): from 35 s (bands at 72 k-points) to 3.0 min (bands at 450 k-points) on 16 vCPUs, summing to 55 min.", "BoltzTraP2, band interpolation and Boltzmann transport, 5 runs (16 atoms, 24 bands): from 4 s (72 irreducible k-points) to 60 s (3,048 irreducible k-points) on 4 vCPUs (Intel Xeon), summing to 88 s.", "BoltzTraP2, band interpolation and Boltzmann transport (16 atoms, 24 bands, 8,547 irreducible k-points): 4.9 min on 32 vCPUs (AMD EPYC).", "Together these used 17 vCPU-hours."]}}